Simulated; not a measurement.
{"formula": "Ag2Al2TeSe3", "space_group": "C2", "property": "Raman spectrum", "method": {"name": "harmonic modes at Γ, from force constants by displacements in r²SCAN+rVV10, and Born charges and Raman tensors by perturbation theory in r²SCAN, with Placzek's formula for a powder's areas at 532 nm and 300 K, off resonance", "program": "The DFT code, with our own scripts for the modes, their symmetries and their areas", "known_error": "In our tests on 40 insulators, half of 110 measured Raman lines were met within 1.4%, and nine in ten within 7%; the line of largest area was the one that is measured strongest in 8 of 10 crystals (whose spectra we took from memory), and no efficiency was set against a measured one."}, "notes": ["Strongest means of largest area. Widths aren't calculated, and a narrow line may stand taller.", "Only a few kinds of bond are examined in naming a mode's motion, so it may also stretch others.", "The values leave out spin–orbit coupling.", "The remaining notes are on the crystal's structure and ground state.", "r²SCAN+rVV10 puts Cu's and Ag's filled d levels too high, so such a compound's gap is typically 0.6 to 1.1 eV too narrow, and can close."], "caution": "Some of these results are doubtful; see the notes after them.", "structure": {"cell": {"a": 12.573, "b": 6.013, "c": 6.137, "beta": 117.71}, "sites": [["Ag", "4c", 0.133, 0, 0.873], ["Al", "4c", 0.129, 0.5251, 0.3892], ["Te", "2a", 0, 0.2886, 0], ["Se", "2b", 0, 0.7369, 0.5], ["Se", "4c", 0.2495, 0.2697, 0.7107]], "relaxed_in": "r²SCAN+rVV10", "starting_structure": "a calculated one from the Open Quantum Materials Database"}, "values": {"lines_allowed_by_symmetry": 21, "strongest_line_cm-1": 170, "strongest_line_percent_of_area": 46, "strongest_line_efficiency_1e-9_per_cm_per_sr": 1200, "total_efficiency_1e-9_per_cm_per_sr": 2500, "lines": [{"frequency_cm-1": 23, "symmetry": "B", "area_percent_of_strongest": null, "kinetic_energy_and_motion": "Ag 64%, Se 21%"}, {"frequency_cm-1": 27, "symmetry": "A", "area_percent_of_strongest": null, "kinetic_energy_and_motion": "Ag 64%, Se 26%"}, {"frequency_cm-1": 55, "symmetry": "A", "area_percent_of_strongest": 7, "kinetic_energy_and_motion": "Ag 84%"}, {"frequency_cm-1": 59, "symmetry": "B", "area_percent_of_strongest": 18, "kinetic_energy_and_motion": "Ag 47%, Se 23%, Te 15%"}, {"frequency_cm-1": 85, "symmetry": "B", "area_percent_of_strongest": 2, "kinetic_energy_and_motion": "Ag 39%, Te 25%, Se 23%"}, {"frequency_cm-1": 91, "symmetry": "A", "area_percent_of_strongest": 5, "kinetic_energy_and_motion": "Ag 43%, Se 42%"}, {"frequency_cm-1": 133, "symmetry": "A", "area_percent_of_strongest": 7, "kinetic_energy_and_motion": "Te 44%, Ag 28%, Se 20%"}, {"frequency_cm-1": 137, "symmetry": "B", "area_percent_of_strongest": 4, "kinetic_energy_and_motion": "Te 64%, Ag 25%"}, {"frequency_cm-1": 142, "symmetry": "B", "area_percent_of_strongest": 9, "kinetic_energy_and_motion": "Se 53%, Ag 27%"}, {"frequency_cm-1": 147, "symmetry": "B", "area_percent_of_strongest": 7, "kinetic_energy_and_motion": "Se 91%"}, {"frequency_cm-1": 150, "symmetry": "A", "area_percent_of_strongest": 14, "kinetic_energy_and_motion": "Se 65%, Ag 28%"}, {"frequency_cm-1": 158, "symmetry": "B", "area_percent_of_strongest": 15, "kinetic_energy_and_motion": "Se 74%, Ag 23%"}, {"frequency_cm-1": 158, "symmetry": "A", "area_percent_of_strongest": 23, "kinetic_energy_and_motion": "Se 69%, Ag 17%"}, {"frequency_cm-1": 170, "symmetry": "A", "area_percent_of_strongest": 100, "kinetic_energy_and_motion": "Se 93%"}, {"frequency_cm-1": 201, "symmetry": "B", "area_percent_of_strongest": 1, "kinetic_energy_and_motion": "Se 81%, Te 16%"}, {"frequency_cm-1": 313, "symmetry": "B", "area_percent_of_strongest": "<1", "kinetic_energy_and_motion": "Al 77%"}, {"frequency_cm-1": 331, "symmetry": "A", "area_percent_of_strongest": 2, "kinetic_energy_and_motion": "Al 84%; stretches Al–Se"}, {"frequency_cm-1": 338, "symmetry": "B", "area_percent_of_strongest": "<1", "kinetic_energy_and_motion": "Al 73%, Se 27%; stretches Al–Se"}, {"frequency_cm-1": 341, "symmetry": "A", "area_percent_of_strongest": "<1", "kinetic_energy_and_motion": "Al 82%, Se 16%; stretches Al–Se"}, {"frequency_cm-1": 357, "symmetry": "B", "area_percent_of_strongest": "<1", "kinetic_energy_and_motion": "Al 87%; stretches Al–Se"}, {"frequency_cm-1": 358, "symmetry": "A", "area_percent_of_strongest": "<1", "kinetic_energy_and_motion": "Al 89%; stretches Al–Se"}], "optical_modes_by_where_symmetry_allows_them": {"Raman and infrared": "10A + 11B"}, "mean_electronic_permittivity": 6.52}, "ground_state": {"method": "r²SCAN+rVV10", "program": "dft", "energy_above_hull_meV_per_atom": 29, "magnetic_order": "none"}, "notes_on_the_results": {"notes": ["Its lines under 50 cm⁻¹ aren't counted among the strongest, in the shares or in the efficiencies. They lie close to the laser's own line, and their areas go nearly as the inverse square of an unsure frequency. As calculated, and in percent of the strongest line above 50 cm⁻¹, those areas are 5 at 23 and 3 at 27 cm⁻¹.", "In the vibration at 170 cm⁻¹, with the largest move of an atom taken as 0.1 Å, the first-order changes of length include +0.03 to +0.04 Å for Al–Se (2.40 Å long), +0.03 Å for Al–Te (2.60 Å long) and −0.08 to −0.01 Å for Ag–Se (2.64 to 2.67 Å long, and changing most at 2.67).", "For the three strongest lines above 50 cm⁻¹, the sites with at least 15% of the kinetic energy are: Se2 (88%) in the A line at 170 cm⁻¹; Se1 (60%) and Ag (17%) in the A line at 158 cm⁻¹; Ag (47%) and Te (15%) in the B line at 59 cm⁻¹. An element's sites are numbered in the structure's order.", "With a least direct gap of only 1.68 eV in r²SCAN+rVV10, the Raman strengths are rough, and in our test a gap of 1.2 eV gave ZnO the wrong strongest line. They grow fast as a gap narrows, so any error in the gap shows in them, and a laser of 2.33 eV that is near the real gap, or above it, gives other strengths, by resonance.", "Polar modes are given at their transverse frequencies, with only the Raman area that is scattered within about 15 cm⁻¹ of those. Their longitudinal and oblique waves scatter at other frequencies, up to 382 cm⁻¹, and are left out of the lines, the total and the shares.", "A separate calculation of its harmonic spectrum, by frozen waves, found no imaginary mode at its own wavevectors."]}, "run_times": {"this_property": ["r²SCAN+rVV10 finite-difference Γ-point phonons with their ground state (8 atoms, 75 k-points): 63 s on 16 vCPUs (AMD EPYC).", "r²SCAN DFPT permittivity and Born charges with their ground state (8 atoms, 75 k-points, 7×7×7 k-mesh for the density and further k-points of its own for the field's response): 63 s on 16 vCPUs (AMD EPYC).", "r²SCAN DFPT Raman tensors and χ⁽²⁾ with their ground state (8 atoms, 4×4×4 k-mesh, 8×8×8 k-mesh for the density and further k-points of its own for the field's response): 6.4 min on 16 vCPUs (AMD EPYC).", "Together these used 2.3 vCPU-hours."]}}